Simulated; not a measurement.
{"formula": "HfTiMn2", "space_group": "P4/mmm", "property": "magnetic ordering temperature, exchange couplings and magnons", "method": {"name": "r²SCAN linear response, with a classical Monte Carlo", "program": "The DFT code and UppASD 6.0.2"}, "notes": ["The spins are turned slightly, with all the electrons free to relax, and the energy is mapped on E = −Σ J e·e over pairs of unit vectors, so a positive J favours parallel spins.", "The Curie–Weiss temperature is much rougher than an ordering temperature, and can have the wrong sign where couplings compete.", "A coupling's neighbours are the number of such pairs that an atom of its first site has, on average.", "The values leave out spin–orbit coupling.", "The remaining notes are on the crystal's structure and ground state.", "r²SCAN can give a metal moments that are too large, or that the real one lacks, and can choose the wrong order.", "r²SCAN's large moments on Mn made several metals' volumes over 5% too large in our tests."], "caution": "Some of these results are doubtful; see the notes after them.", "structure": {"cell": {"a": 4.493, "c": 3.229}, "sites": [["Hf", "1a", 0, 0, 0], ["Ti", "1c", 0.5, 0.5, 0], ["Mn", "2e", 0, 0.5, 0.5]], "relaxed_in": "r²SCAN", "starting_structure": "a calculated one from the Alexandria database"}, "values": {"curie_temperature_K": 1020, "mean_field_temperature_K": 1260, "curie_weiss_temperature_K": 1260, "model_keeps_the_order": true, "magnon_bandwidth_meV": 619, "spin_wave_stiffness_meV_Å2": 1140, "exchange_stiffness_pJ_per_m": 25, "mean_spins_with_what_they_induce_μB": {"Mn": 1.79}, "chief_couplings": [{"pair": "Mn–Mn", "distance_Å": 3.18, "neighbours": 4, "J_meV": 40.8}, {"pair": "Mn–Mn", "distance_Å": 3.23, "neighbours": 2, "J_meV": 40.8}, {"pair": "Mn–Mn", "distance_Å": 4.49, "neighbours": 2, "J_meV": -8.1}, {"pair": "Mn–Mn", "distance_Å": 4.49, "neighbours": 2, "J_meV": 5.4}, {"pair": "Mn–Mn", "distance_Å": 5.53, "neighbours": 4, "J_meV": 4.9}, {"pair": "Mn–Mn", "distance_Å": 5.53, "neighbours": 4, "J_meV": -0.9}, {"pair": "Mn–Mn", "distance_Å": 6.35, "neighbours": 4, "J_meV": 15.8}, {"pair": "Mn–Mn", "distance_Å": 6.46, "neighbours": 2, "J_meV": 14.9}]}, "ground_state": {"method": "r²SCAN", "program": "dft", "energy_above_hull_meV_per_atom": 111, "magnetic_order": "ferrimagnetic"}, "notes_on_the_results": {"notes": ["In this calculation it is a metal. The moments on Hf (0.64 μB) and Ti (1.33 μB) count as induced, and not as spins. Induced moments are by Hirshfeld's partitioning.", "All of one atom's couplings add up to: Mn +326 meV. The model fades them out between 12 and 24 Å, and each sum is of the faded ones, though the chief couplings are given whole.", "In the model this order is stable against every small turn, so no spiral, canting or other order lies lower.", "The magnons are from linear spin-wave theory without anisotropy. The higher magnons would be broadened by the electrons' spin flips.", "The response is on a k-mesh of 1,458 points, with a smearing of 0.1 eV.", "A metal's distant couplings converge slowly. In our test on 142 metals of up to 16 atoms, by the force theorem, a k-mesh 1.5 times as fine, with the couplings faded out by 36 Å, changed the mean-field temperature by a median 1%. It changed those stiffnesses and magnon speeds that we would give as values by a median 3%, and one in ten by over 14%, and it reversed the order's stability against small turns in 9 of the metals."]}, "run_times": {"this_property": ["r²SCAN single point (4 atoms, 216 k-points, spin-polarised, light settings): 14 s on 4 vCPUs (Intel Xeon).", "r²SCAN single point with exchange couplings (4 atoms, 1,458 k-points, spin-polarised): 16 min on 4 vCPUs (Intel Xeon).", "UppASD, classical Heisenberg Monte Carlo temperature scan with the model's ground state and spin waves (2 spins and 1,774 couplings per cell, supercells of some thousands of spins): 8.3 min on 4 vCPUs (Intel Xeon).", "Together these used 99 vCPU-minutes."]}}